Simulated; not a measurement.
{"formula": "Hf2Cu2Sn", "space_group": "Cmmm", "property": "electric field gradients and quadrupole couplings", "method": {"name": "r²SCAN", "program": "dft", "known_error": "In our tests on 74 crystals, 83 quadrupole couplings of various elements lay typically 10% from the measured ones, and within 25% four times in five, though small ones can be far off."}, "notes": ["The gradients are for atoms at rest. Vzz is the tensor's principal value of largest size. A coupling is the size of eQVzz/h, for the isotope's tabulated quadrupole moment Q (Stone, IAEA, INDC(NDS)-0833, 2021).", "Spin–orbit coupling is left out, which can move the gradients at and beside Hf and Sn. In our tests it moved some heavy elements' by next to nothing, and Bi's in Bi₂Se₃ by over half."], "caution": "Some of these results are doubtful; see the notes after them.", "values": {"sites": {"Hf": {"Vzz_1e21_V_per_m2": -11.7, "asymmetry": 0.5, "isotope": "177Hf", "quadrupole_coupling_size_MHz": 950, "highest_NQR_line_MHz": 198}, "Cu": {"Vzz_1e21_V_per_m2": -4.53, "asymmetry": 0.72, "Vzz_axis": "along a", "isotope": "63Cu", "quadrupole_coupling_size_MHz": 24.1, "highest_NQR_line_MHz": 13.1}, "Sn": {"Vzz_1e21_V_per_m2": 15.4, "asymmetry": 0.11}}}, "structure": {"cell": {"a": 4.179, "b": 13.043, "c": 3.217}, "sites": [["Hf", "4i", 0, 0.1315, 0], ["Cu", "4j", 0, 0.2998, 0.5], ["Sn", "2c", 0.5, 0, 0.5]], "relaxed_in": "r²SCAN", "starting_structure": "a calculated one from the Alexandria database"}, "ground_state": {"method": "r²SCAN", "program": "dft", "energy_above_hull_meV_per_atom": 52, "magnetic_order": "none"}, "notes_on_the_results": {"notes": ["By Löwdin's projections, Cu's d orbitals hold 9.63 electrons, and dxy + dx²−y² − (dxz + dyz)/2 − dz² is +0.01, with z along the axis of Vzz. These counts move charge from anions to cations, so they compare only between sites with like neighbours, and to about 0.03 electron. A positive imbalance makes Vzz more positive, but uneven p orbitals, which aren't counted, often outweigh it.", "At Hf and Sn, a coarser mesh of k-points may change the gradient by up to a quarter, or by 0.04 × 10²¹ V/m² where it is small.", "The remaining notes are on the crystal's structure and ground state.", "The crystal lies 52 meV per atom above another structure of this formula, one from Alexandria in space group P4/mbm."]}, "run_times": {"this_property": ["r²SCAN single point with electric field gradients (5 atoms, 4,480 k-points): 22 s on 16 vCPUs (AMD EPYC).", "r²SCAN single point with electric field gradients (5 atoms, 2,100 k-points): 52 s on 4 vCPUs (Intel Xeon).", "r²SCAN single point (5 atoms, 960 k-points): 38 s on 4 vCPUs (Intel Xeon).", "Together these used 12 vCPU-minutes."]}}